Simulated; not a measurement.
{"material": "amorphous Hf₅₂Al₃₁Si₁₇ oxide", "nominal_atomic_percent": {"Al": 10.9, "Hf": 18.28, "O": 64.85, "Si": 5.98}, "how_its_cells_were_made": "The learned potential PET-MAD-S 1.6 cooled 6 melts of about 99 atoms (starting temperature 3900 to 4500 K) at 86 to 99 K/ps, with its pressure corrected to DFT's, to 45% of their starting temperature, and then to 300 K in a few ps. VASP, in r²SCAN+rVV10 without spin, then relaxed each glass's atoms and volume at 0 K. Springs kept the hot anions from pairing. So fast a quench leaves more disorder than a real glass has, and the composition may really crystallise or unmix.", "cell": "Number 4 of 6. One cell's values scatter about the glass's.", "atoms_in_the_cell": {"Al": 10, "Hf": 18, "O": 63, "Si": 6}, "structure": {"method": "A learned potential's quench, last relaxed in r²SCAN+rVV10 by our DFT code.", "cubic_cell_side_angstrom": 10.48, "positions_angstrom": {"Al": [[6.06, 7.83, 2.26], [8.82, 0.97, 5.52], [10.01, 5.48, 8.68], [5.36, 6.72, 5.55], [1.28, 7.91, 8.09], [2.43, 1.18, 1.53], [8.84, 4.81, 2.5], [7.65, 1.89, 9.71], [9.0, 7.64, 3.27], [3.44, 8.82, 0.83]], "Hf": [[10.39, 3.22, 0.22], [9.99, 0.71, 8.36], [8.57, 7.86, 6.77], [2.0, 6.16, 0.38], [1.36, 4.09, 3.22], [0.79, 3.25, 7.01], [5.09, 5.31, 10.45], [8.04, 6.88, 10.43], [7.78, 10.0, 1.21], [5.05, 5.07, 2.99], [6.77, 10.38, 7.8], [8.4, 4.92, 5.37], [3.71, 3.35, 5.24], [4.97, 7.91, 8.51], [0.48, 9.6, 0.5], [2.88, 0.17, 8.48], [6.99, 2.55, 2.53], [1.09, 7.32, 5.07]], "O": [[2.89, 4.06, 7.06], [9.88, 4.86, 6.9], [4.02, 1.24, 2.16], [1.72, 5.9, 3.93], [1.43, 2.61, 1.61], [3.2, 0.09, 6.54], [0.15, 8.12, 6.74], [7.23, 1.48, 0.81], [0.18, 1.05, 10.41], [7.14, 6.49, 5.92], [6.93, 0.88, 6.03], [0.77, 6.72, 9.31], [4.2, 7.57, 10.39], [8.79, 10.02, 6.88], [8.83, 3.28, 1.65], [6.87, 8.42, 7.75], [4.99, 9.97, 8.64], [6.4, 1.81, 8.56], [8.11, 0.14, 9.36], [2.71, 10.36, 0.21], [7.31, 4.63, 3.49], [9.56, 10.43, 2.07], [0.73, 4.08, 8.99], [8.86, 6.91, 8.45], [7.23, 3.65, 6.29], [5.72, 3.76, 1.49], [0.74, 4.96, 1.34], [9.24, 8.59, 0.34], [4.67, 5.08, 5.07], [5.37, 7.0, 3.71], [9.87, 4.44, 3.9], [6.32, 6.49, 9.39], [9.68, 1.99, 6.7], [0.71, 9.54, 8.91], [8.92, 6.46, 1.98], [7.97, 2.15, 4.38], [10.19, 0.38, 4.62], [3.19, 5.5, 9.27], [9.04, 5.08, 10.15], [4.56, 6.27, 7.26], [5.36, 4.03, 8.97], [3.78, 1.9, 8.9], [4.63, 9.11, 2.13], [3.64, 5.55, 1.46], [0.08, 8.51, 3.45], [5.54, 2.68, 4.22], [3.37, 3.78, 3.32], [9.13, 2.53, 9.19], [5.05, 2.51, 6.6], [4.47, 10.41, 4.41], [2.93, 8.51, 8.32], [1.33, 1.51, 7.95], [1.5, 10.45, 2.46], [6.46, 0.44, 2.75], [6.67, 8.54, 0.58], [1.61, 3.1, 5.11], [1.96, 6.47, 6.93], [9.32, 6.93, 4.89], [6.26, 6.22, 1.47], [2.5, 8.64, 4.87], [1.83, 8.06, 1.05], [4.84, 8.42, 6.1], [7.59, 8.6, 2.94]], "Si": [[5.03, 2.65, 8.27], [3.74, 9.46, 5.5], [3.14, 5.56, 7.63], [0.14, 10.15, 3.29], [4.88, 0.11, 2.88], [6.56, 2.41, 5.5]]}}, "density": {"method": "The volume that VASP's r²SCAN+rVV10 gave after the learned potential's quench.", "known_error": "It was 4% from the measured density (root mean square) in 45 oxide glasses and dense films.", "g_per_cm3": 6.72}, "thermal_conductivity": {"method": "Calculated by the harmonic theory of Allen and Feldman, in r²SCAN+rVV10 without spin, by our plane-wave PAW DFT code. That relaxed the cell's atoms again at its volume, to 0.003 eV/Å, and found its force constants by perturbation theory, at 500 eV and Γ. They were interpolated to 4×4×4 wavevectors, with the long-ranged forces of the Born charges. A mode's diffusivity sums its couplings to the others by the heat flux, and we gave that sum's delta function a Gaussian's standard deviation of 1.4 meV, which is four spacings of the lower half of the modes. The modes have Bose–Einstein statistics, and the structure is frozen at every temperature. Anharmonicity, the long free paths of sound waves, any electrons' heat and a film's interfaces are left out.", "known_error": "It usually reads low, and it failed its check on films. For about 55 bulk oxide glasses at room temperature, it gave a median 0.8 of the measured value, and 0.65 to 1.1 for eight in ten. About a quarter of those were measured as diffusivities, which we multiplied by our own heat capacities. For 19 oxide and nitride films the median was 0.8 too, but that range was 0.5 to 1.6, and it predicted the changes between one laboratory's films no better than assuming none. In–Zn and In–Ga–Zn oxides read 0.45 to 0.75, and no oxide of Hf or Zr could be checked. Other temperatures are nearly unchecked, and the cold values can be much lower still, as Si₃N₄'s was at 100 K.", "at_300_k_w_per_m_k": 0.761, "along_x_y_and_z_at_300_k_w_per_m_k": [0.769, 0.725, 0.788], "by_temperature_w_per_m_k": {"100 K": 0.342, "150 K": 0.492, "200 K": 0.609, "250 K": 0.697, "300 K": 0.761, "400 K": 0.843, "500 K": 0.891, "600 K": 0.92}}, "dielectric_response": {"method": "Perturbation theory in r²SCAN+rVV10 by our DFT code, on a shifted 2×2×2 mesh, with the ions' part from the harmonic modes at Γ. One soft mode can dominate that part in a cell.", "known_error": "These weren't themselves checked against measurements. In 356 oxide cells both constants were a median 2% above those of a method in VASP, whose static constant erred by about 25% against measured oxides. That one was 1.6 to 1.8 times too high for five of nine films with much La or Zr, and only 0.4 to 0.6 of the four highest measured constants, those of Nb₂O₅, SrTa₂O₆, LaLuO₃ and a bismuth borate.", "electronic_dielectric_constant": 3.6, "static_dielectric_constant": 12.2, "mean_born_charges_e": {"Al": 2.87, "Hf": 4.77, "O": -2.16, "Si": 3.58}}, "run_times": ["r²SCAN+rVV10 relaxation, perturbation theory with a field and Allen–Feldman sums in our DFT code (97 atoms): 579 s on 16 vCPUs (AMD EPYC)."]}